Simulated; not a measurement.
{"formula": "Cs2(O2)Cl", "space_group": "C2/m", "property": "relaxed structure and formation energy", "method": {"name": "r²SCAN+rVV10", "program": "dft"}, "notes": ["A learned potential took the relaxation's first steps, and DFT finished it. No distortion of lower symmetry was looked for, except any that an order of spins or orbitals brings, so the crystal may be unstable against one.", "The hull is built from a list of measured and predicted phases of these elements, in the same method. Most of those were relaxed by a learned potential and then loosely by DFT, which in a few left the potential's cell as it was.", "The formation energy is relative to bcc Cs, Cl₂ molecules and O₂ molecules.", "Where the moments lie on non-metals, the gap in r²SCAN+rVV10 can be far narrower than a hybrid functional's.", "r²SCAN+rVV10 can choose the wrong magnetic order, or give one to a crystal that really has none."], "caution": "Some of these results are doubtful; see the notes after them.", "values": {"formation_energy_eV_per_atom": -1.526, "energy_above_hull_meV_per_atom": 21, "cohesive_energy_eV_per_atom": 3.24, "band_gap_eV": 0.81, "gap_is_direct": false, "least_direct_gap_eV": 0.94, "density_g_per_cm3": 4.24, "volume_Å3_per_atom": 26.07, "magnetic_order": "ferromagnetic", "kind_of_order_is_decided_in_this_method": false, "net_moment_μB_per_formula_unit": 1.0, "dimensions_of_bonding": 3, "is_polar": false, "nearest_neighbours_Å": {"O–O": 1.33, "Cs–O": 3.09, "Cs–Cl": 3.4}, "neighbours": {"Cs": "5 O at 3.09 to 3.31 Å and 4 Cl (1 at 3.40, 2 at 3.48 and 1 at 3.63 Å) [2 more O at 3.98 Å]", "Cl": "8 Cs (2 at 3.40, 4 at 3.48 and 2 at 3.63 Å)", "O": "1 O at 1.33 Å and 5 Cs at 3.09 to 3.31 Å"}, "shortest_distances_of_other_pairs_Å": {"Cs–Cs": 3.82}, "lowest_mixture_of_other_formulas": [{"formula": "CsO2", "space_group": "C2/c", "share_of_atoms": 0.6, "formation_energy_eV_per_atom": -1.017, "structure_is_from": "our own calculations"}, {"formula": "CsCl", "space_group": "Pm-3m", "share_of_atoms": 0.4, "formation_energy_eV_per_atom": -2.341, "structure_is_from": "the Materials Project"}], "energy_above_that_mixture_meV_per_atom": 21}, "structure": {"cell": {"a": 9.331, "b": 5.739, "c": 5.533, "beta": 118.35}, "sites": [["Cs", "4i", 0.2643, 0, 0.7384], ["Cl", "2a", 0, 0, 0], ["O", "4i", 0.4345, 0, 0.3764]], "relaxed_in": "r²SCAN+rVV10", "before_relaxation": {"source": "a calculated one from the Alexandria database", "space_group": "C2/m", "cell": {"a": 9.513, "b": 5.982, "c": 5.702, "beta": 116.54}, "sites": [["Cs", "4i", 0.2712, 0, 0.7474], ["Cl", "2a", 0, 0, 0], ["O", "4i", 0.4338, 0, 0.3846]]}}, "notes_on_the_results": {"notes": ["Another state ties with parallel spins, which are shown by convention.", "The lowest orders that were compared lie within 1 meV per magnetic atom of each other, so in this method the crystal would order only below about 10 K, if at all, unless other pairs of spins couple more strongly.", "Another structure of this formula, one from Alexandria in space group P4/mbm, lies 12 meV per atom below the crystal. That structure has a formation energy of −1.538 eV per atom and 25.8 Å³ per atom, and is listed with 10 atoms in its primitive cell. On its own mesh of k-points, that structure's gap is 0.6 eV in r²SCAN+rVV10 (a full calculation may find another magnetic order, and a gap that differs by about 1 eV).", "The magnetic order is undecided, since the lowest states are too close to rank with confidence.", "The gap depends on the order: in r²SCAN+rVV10 and on the same k-points, another state, with opposed spins and no net moment, has a gap that is 0.12 eV wider.", "The band gap is indirect, from the zone-boundary point k = (0.5, 0.5, 0) to the zone-boundary point k = (0.5, 0.5, −0.5). Both edges of the gap belong to the minority spin. The least direct gap within one spin lies at a point near k = (0.51, 0.39, 0.09). Here k is in the reciprocal axes of the conventional cell."], "on_the_method": {"known_error": "On compounds with a large volume per atom in our tests, it missed measured formation enthalpies by 0.06 eV per atom and volumes by 1.7% on average. Its competing phases and elements may have used any of our builds. Put on one zero, their energies agreed within 0.13 meV per atom in nine of ten, but about one magnetic run in fifty ended in another state."}}, "run_times": {"relaxation_and_ground_state": ["The learned potential PET-MAD, first guess at the structure, which DFT may not use (5 atoms): 12 s on 4 vCPUs (Intel Xeon).", "r²SCAN+rVV10 single point, 6 runs (5 atoms): from 8 s (144 k-points, spin-polarised, light settings) to 27 s (294 k-points, spin-polarised) on 4 vCPUs (Intel Xeon), summing to 78 s.", "r²SCAN+rVV10 single point, 8 runs (spin-polarised): from 6 s (10 atoms, 72 k-points, light settings) to 13 s (10 atoms, 168 k-points) on 16 vCPUs (Intel Xeon), summing to 68 s.", "r²SCAN+rVV10 relaxation (5 atoms, 144 k-points, spin-polarised, 5 steps): 11 s on 16 vCPUs (Intel Xeon).", "r²SCAN+rVV10 single point with band energies, 2 runs (5 atoms, 336 k-points, spin-polarised): 8 s (bands at 59 k-points) and 13 s (bands at 272 k-points) on 16 vCPUs (Intel Xeon).", "Together these used 33 vCPU-minutes."]}}